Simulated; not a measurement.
{"conductor": "Re (hcp)", "boundary": "(10-14)[1-210] symmetric tilt boundary", "disorientation_deg": 50, "series": ["The resistance of grain boundaries in Re (hcp): symmetric tilt about [1-210]", "The resistance of grain boundaries in Re (hcp): twins by 180° about the boundary's normal", "The resistance of the (10-14)[1-210] symmetric tilt boundary in hcp conductors"], "method": "Landauer transmission at zero bias between two semi-infinite perfect crystals, from plane-wave PAW DFT in our DFT code, in r²SCAN, PBEsol, LAK (the meta-GGA of Lebeda, Aschebrock and Kümmel) and PBEsol+SOC (with spin–orbit coupling), all on one structure. The junction's potential comes from a slab of 112 atoms, with about 15 Å or more of each crystal, k-points that span 38 Å or more, a Gaussian smearing of 0.1 eV and no search for lower electronic states. Each crystal's potential comes from a bulk run of its own. The plane waves fade out smoothly around 420 eV in r²SCAN, 330 eV in PBEsol, 570 eV in LAK and 330 eV in PBEsol+SOC. The conductance per area, G, is averaged over the electrons' energies at 300 K, with the atoms at rest, and is summed over 516 inequivalent k-points in r²SCAN, which the program refined. With G₁ and G₂ the perfect crystals' ballistic conductances, the specific resistance is 1/G − (1/G₁ + 1/G₂)/2, a formula that takes the arriving electrons' directions to be randomised. 1 fΩ m² is 10⁻¹⁵ Ω m². In r²SCAN, PBEsol, LAK and PBEsol+SOC we left out the program's second self-consistent run, at 300 K and on refined k-points.", "structure_found_by": "The clean boundary is flat, ordered and at 0 K. 3,036 trials on interatomic potentials, ranked by the learned potential PET-MAD, proposed its forms. r²SCAN relaxed the best in a periodic bicrystal, whose boundaries are about 14 Å apart, and this is the lowest that ended soundly, or the simplest that ties with it. It was then set between two perfect crystals at r²SCAN's lattice, which were held at the offset of that bicrystal's grains, and r²SCAN relaxed the 26 Å between them again, in a slab with about 7 Å or more of each.", "tests": "On 15 ordered grain boundaries in 11 conductors, 25 Å of each crystal in the slab changed the resistance by at most 0.5%. Relaxing a region about 10 Å thicker around each of those boundaries changed its resistance by at most 2%. As a second code, SIESTA with TBtrans repeated 200 of our smaller ordered boundaries in PBEsol, on the same structures and by the same formula. Of those, 95 had a guest, and 183 were drawn at random. It gave no result on 2 more. Our DFT code's whole resistance differed from SIESTA's by a median 1.3%, and by at most 20%.", "lab_check": "This method missed its lab check. As a share of what measured polycrystals show for each boundary crossed, which is itself uncertain by up to twofold, the median resistance of clean coincidence boundaries was about 90% in Al, 20% in Cu and 20% in Ni. Against less certain measurements it was about 50% in Au and 80% in Mo. Aluminium's coherent twin resisted 9 times as much as in its one measurement, in each of two programs. Earlier studies by this method missed too, as real boundaries in bulk metals resisted more than the calculated ones.", "doubts": ["Some of these results are doubtful; see the notes after them."], "results": {"r²SCAN": {"specific_resistance_fOhm_m2": 0.806, "conductance_per_fOhm_m2": 0.6633, "perfect_crystal's_ballistic_conductance_per_fOhm_m2": 1.43, "percent_of_channels_reflected": 53.5, "program's_estimate_of_the_k_sum's_error_in_the_conductance_percent": 0.7}, "PBEsol": {"specific_resistance_fOhm_m2": 0.774, "conductance_per_fOhm_m2": 0.6836, "perfect_crystal's_ballistic_conductance_per_fOhm_m2": 1.45, "percent_of_channels_reflected": 52.9, "program's_estimate_of_the_k_sum's_error_in_the_conductance_percent": 0.7}, "LAK": {"specific_resistance_fOhm_m2": 0.893, "conductance_per_fOhm_m2": 0.6152, "perfect_crystal's_ballistic_conductance_per_fOhm_m2": 1.37, "percent_of_channels_reflected": 55.0, "program's_estimate_of_the_k_sum's_error_in_the_conductance_percent": 0.8}, "PBEsol+SOC": {"specific_resistance_fOhm_m2": 1.22, "conductance_per_fOhm_m2": 0.4548, "perfect_crystal's_ballistic_conductance_per_fOhm_m2": 1.02, "percent_of_channels_reflected": 55.4, "program's_estimate_of_the_k_sum's_error_in_the_conductance_percent": 0.8}}, "range_across_methods_as_percent_of_their_mean": 48.2, "resistivity_that_one_such_boundary_across_a_line_every_10_nm_would_add_uOhm_cm": {"r²SCAN": 8.06, "PBEsol": 7.74, "LAK": 8.93, "PBEsol+SOC": 12.2}, "copper_calculated_likewise": {"boundary": "Σ5 (210)[001] symmetric tilt boundary", "specific_resistance_fOhm_m2": {"r²SCAN": 0.142, "PBEsol": 0.14, "LAK": 0.146}, "this_boundary's_over_that": {"r²SCAN": 5.7, "PBEsol": 5.5, "LAK": 6.1}}, "the_boundary": {"about": "In r²SCAN, for the clean boundary in the periodic bicrystal. A bond joins atoms within 3.32 Å. An atom is disturbed if its neighbours lie, as a root mean square, over a tenth of the shortest bond from their places in either grain.", "lattice_constants_A": [2.758, 2.758, 4.462], "energy_J_m2": 1.396, "excess_volume_A3_per_A2": 0.09, "repeat's_area_A2": 29.1, "the_boundary's_plane_is": "no mirror or glide plane", "disturbed_atoms_per_nm2": 37.8, "net_bonds_missing_per_nm2": 3.4, "shortest_distances_A": {"bicrystal": {"Re–Re": 2.51}, "bulk": {"Re–Re": 2.74}}}, "its_electrons": {"method": "r²SCAN", "percent_reflected_at_0.15_eV_below_the_Fermi_level_at_it_and_0.15_eV_above": [54, 53, 53], "least_and_most_Bader_charge_e": {"between_the_crystals": {"Re": [-0.06, 0.03]}, "in_the_lower_crystal": {"Re": 0.0}}}, "structure": {"repeat_in_the_plane_A": [[2.7583, 0.0, 0.0], [0.0, 10.5454, 0.0]], "lower_crystal": {"fills_the_heights_below_A": 0.993, "vectors_A": [[-2.7583, 0.0, 0.0], [0.0, -10.5454, 0.0], [1.3791, 2.1644, 1.0107]], "atoms_A": [["Re", -0.69, 8.431, 8.911], ["Re", 0.69, 10.096, 7.226]]}, "atoms_between_A": [["Re", 0.69, 7.665, 1.157], ["Re", 0.69, 3.831, 1.815], ["Re", 2.069, 9.814, 2.181], ["Re", 2.069, 5.991, 2.849], ["Re", 0.69, 1.436, 3.196], ["Re", 0.69, 8.156, 3.857], ["Re", 2.069, 3.606, 4.19], ["Re", 2.069, 10.322, 4.855], ["Re", 0.69, 5.767, 5.212], ["Re", 0.69, 1.938, 5.877], ["Re", 2.069, 7.924, 6.235], ["Re", 2.069, 4.111, 6.878], ["Re", 0.69, 10.089, 7.222], ["Re", 0.69, 6.268, 7.907], ["Re", 2.069, 1.713, 8.237], ["Re", 2.069, 8.437, 8.924], ["Re", 0.69, 3.877, 9.235], ["Re", 0.69, 0.075, 9.877], ["Re", 2.069, 6.048, 10.281], ["Re", 2.069, 2.191, 10.957], ["Re", 0.69, 8.189, 11.323], ["Re", 0.69, 4.404, 11.861], ["Re", 2.069, 10.317, 12.197], ["Re", 2.069, 6.639, 13.008], ["Re", 0.69, 2.053, 13.298], ["Re", 0.69, 4.717, 14.399], ["Re", 0.69, 8.422, 14.446], ["Re", 2.069, 0.128, 14.681], ["Re", 2.069, 2.736, 15.511], ["Re", 2.069, 6.587, 15.906], ["Re", 0.69, 0.771, 16.785], ["Re", 0.69, 4.521, 17.089], ["Re", 2.069, 9.0, 17.094], ["Re", 2.069, 2.447, 18.248], ["Re", 0.69, 6.942, 18.309], ["Re", 0.69, 0.121, 19.211], ["Re", 2.069, 4.809, 19.456], ["Re", 2.069, 8.538, 20.007], ["Re", 0.69, 2.607, 20.526], ["Re", 0.69, 6.457, 21.102], ["Re", 2.069, 0.453, 21.517], ["Re", 2.069, 4.296, 22.147], ["Re", 0.69, 8.82, 22.434], ["Re", 0.69, 2.11, 23.167], ["Re", 2.069, 6.669, 23.484], ["Re", 2.069, 10.484, 24.177], ["Re", 0.69, 4.506, 24.515], ["Re", 0.69, 8.326, 25.156], ["Re", 2.069, 2.332, 25.521], ["Re", 2.069, 6.167, 26.174], ["Re", 0.69, 0.17, 26.54], ["Re", 0.69, 4.013, 27.203]], "upper_crystal": {"fills_the_heights_above_A": 27.365, "vectors_A": [[2.7583, 0.0, 0.0], [0.0, 10.5454, 0.0], [-1.3791, -2.1644, 1.0107]], "atoms_A": [["Re", 3.448, 2.115, 23.154], ["Re", 2.069, 0.449, 21.469]]}}, "notes_on_the_results": {"doubts": ["In the transmission's longer slab r²SCAN leaves a force of 0.17 eV/Å on a relaxed atom."]}, "run_times": ["r²SCAN relaxation between two leads, in our DFT code (80 atoms): 13 s on one H100.", "r²SCAN transmission in our DFT code (112 atoms): 76 s on one H100.", "PBEsol transmission in our DFT code (112 atoms): 79 s on one H100.", "LAK transmission in our DFT code (112 atoms): 84 s on one H100.", "PBEsol+SOC transmission in our DFT code (112 atoms): 401 s on one H100."]}